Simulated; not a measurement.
{"material": "amorphous As₃₆Ge₅Se₅₉", "nominal_atomic_percent": {"As": 36.0, "Ge": 5.0, "Se": 59.0}, "how_its_cells_were_made": "A learned potential (a NEP) cooled 6 melts of about 100 atoms (starting temperature 1200 K) at 0.7 K/ps, under 0.3 GPa, and another, PET-MAD, annealed them. VASP, in r²SCAN+rVV10 without spin, then relaxed each glass's atoms and volume at 0 K. The melts were cooled under a load, which was chosen to bring six trial glasses near their measured densities. So fast a quench leaves more disorder than a real glass has, and the composition may really crystallise or unmix.", "cell": "Number 6 of 6. One cell's values scatter about the glass's.", "atoms_in_the_cell": {"As": 36, "Ge": 5, "Se": 59}, "structure": {"method": "A learned potential's quench, last relaxed in r²SCAN+rVV10 by our DFT code.", "cubic_cell_side_angstrom": 14.191, "positions_angstrom": {"As": [[13.41, 8.51, 9.52], [7.13, 10.8, 2.21], [9.57, 3.55, 11.2], [13.36, 5.53, 7.81], [2.03, 5.1, 3.03], [10.14, 9.71, 3.33], [6.89, 11.37, 12.11], [1.24, 12.22, 2.69], [13.3, 7.49, 3.07], [3.42, 12.1, 13.89], [5.83, 7.61, 7.67], [10.06, 13.63, 9.82], [8.27, 1.42, 1.88], [12.01, 13.1, 12.8], [2.35, 3.41, 6.55], [1.77, 12.21, 8.06], [14.1, 3.8, 2.68], [9.89, 1.14, 6.18], [4.69, 5.92, 12.57], [10.11, 3.9, 4.0], [6.99, 1.15, 8.7], [12.81, 12.17, 5.36], [9.51, 12.23, 7.81], [8.43, 5.41, 9.98], [3.28, 9.81, 5.84], [1.7, 6.42, 11.18], [12.3, 0.97, 3.63], [1.91, 0.86, 9.91], [11.58, 10.06, 8.52], [10.11, 7.43, 6.34], [3.7, 12.9, 4.65], [9.96, 6.83, 13.28], [13.28, 7.25, 13.54], [6.01, 4.22, 0.73], [6.47, 7.83, 0.74], [5.2, 13.97, 9.87]], "Ge": [[4.38, 1.74, 2.74], [5.42, 4.24, 8.1], [8.13, 10.34, 8.64], [1.64, 1.38, 1.23], [12.51, 1.65, 10.27]], "Se": [[11.03, 13.08, 0.84], [3.89, 1.41, 0.42], [6.82, 5.62, 6.72], [8.04, 6.89, 11.86], [5.95, 8.77, 2.86], [10.95, 4.69, 12.8], [3.07, 10.18, 8.22], [7.72, 5.77, 1.37], [11.9, 2.74, 5.25], [5.56, 0.06, 3.95], [8.44, 11.2, 4.19], [2.4, 10.57, 1.31], [2.06, 11.92, 11.86], [13.34, 11.09, 3.22], [4.96, 10.36, 13.26], [3.03, 13.85, 6.83], [13.94, 0.08, 5.25], [11.86, 5.81, 5.92], [1.29, 5.18, 5.32], [12.22, 6.44, 9.77], [6.45, 4.05, 10.29], [5.23, 11.22, 5.39], [12.36, 13.84, 9.02], [0.34, 13.61, 0.94], [5.67, 3.69, 3.06], [10.26, 2.75, 1.83], [9.43, 7.48, 4.0], [3.84, 7.44, 10.84], [5.43, 2.08, 7.09], [12.69, 8.79, 1.12], [11.59, 8.37, 12.2], [0.44, 2.76, 10.25], [11.44, 9.43, 6.18], [8.35, 2.69, 5.21], [8.76, 13.55, 0.59], [0.42, 7.58, 7.65], [11.08, 3.29, 9.28], [10.3, 13.92, 4.23], [7.29, 2.35, 14.07], [6.49, 13.73, 11.91], [0.19, 3.03, 0.38], [6.16, 10.6, 9.93], [0.24, 10.95, 6.7], [11.6, 1.26, 12.45], [3.15, 4.81, 8.3], [1.06, 14.05, 11.94], [1.37, 7.24, 2.28], [12.4, 5.4, 2.17], [4.22, 7.05, 0.47], [10.3, 11.94, 11.5], [2.15, 1.72, 3.57], [1.1, 8.24, 12.68], [4.03, 1.73, 10.71], [7.34, 9.21, 6.68], [9.76, 8.86, 9.54], [4.2, 7.64, 5.89], [7.7, 13.71, 6.96], [2.64, 4.7, 12.65], [9.04, 9.69, 1.16]]}}, "density": {"method": "The volume that VASP's r²SCAN+rVV10 gave after the learned potential's quench.", "known_error": "It was about 4% under the measured density in 32 chalcogenide glasses and films.", "g_per_cm3": 4.49}, "thermal_conductivity": {"method": "Calculated by the harmonic theory of Allen and Feldman, in r²SCAN+rVV10 without spin, by our plane-wave PAW DFT code. That relaxed the cell's atoms again at its volume, to 0.003 eV/Å, and found its force constants by perturbation theory, at 300 eV and Γ. They were interpolated to 4×4×4 wavevectors, with the long-ranged forces of the Born charges. A mode's diffusivity sums its couplings to the others by the heat flux, and we gave that sum's delta function a Gaussian's standard deviation of 0.39 meV, which is four spacings of the lower half of the modes. The modes have Bose–Einstein statistics, and the structure is frozen at every temperature. Anharmonicity, the long free paths of sound waves, any electrons' heat and a film's interfaces are left out.", "known_error": "It usually reads low, and it failed its check on changes. For about 35 chalcogenide glasses and films at room temperature, it gave a median of about 0.75 of the measured value, and 0.6 to 1.15 for eight in ten. Most bulk selenides read about 0.7, as did Ge₂Sb₂Te₅, the best-measured film, while one laboratory's films and two Te-rich glasses mostly read high. It followed the changes among bulk Ge–Ga–Se glasses, but among like tellurides it did worse than assuming none. Other temperatures are unchecked, and many such glasses soften or crystallise below 600 K.", "cautions": ["Some of these results are doubtful; see the notes after them."], "at_300_k_w_per_m_k": 0.156, "along_x_y_and_z_at_300_k_w_per_m_k": [0.173, 0.157, 0.139], "by_temperature_w_per_m_k": {"100 K": 0.139, "150 K": 0.149, "200 K": 0.153, "250 K": 0.155, "300 K": 0.156, "400 K": 0.158, "500 K": 0.158, "600 K": 0.159}, "notes_on_the_results": {"cautions": ["In this cell, some interpolated modes away from Γ are imaginary, and are left out."]}}, "dielectric_response": {"method": "Perturbation theory in r²SCAN+rVV10 by our DFT code, on one shifted k-point, with the ions' part from the harmonic modes at Γ. One soft mode can dominate that part in a cell.", "known_error": "These weren't checked against measurements, and defect levels in a quenched cell's gap can inflate them. In 99 chalcogenide cells the electronic constant was a median 6% above that of a method in VASP, and the static one 9%. In this cell, the program warned that the k-points may be too few for this response.", "electronic_dielectric_constant": 8.67, "static_dielectric_constant": 12.5, "mean_born_charges_e": {"As": 1.52, "Ge": 2.47, "Se": -1.14}}, "run_times": ["r²SCAN+rVV10 relaxation, perturbation theory with a field and Allen–Feldman sums in our DFT code (100 atoms): 1,243 s on 16 vCPUs (AMD EPYC)."]}